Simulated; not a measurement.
{"formula": "NiPu2HfS5", "space_group": "Cmc2_1", "property": "Bader charges", "method": {"name": "r²SCAN, with Bader's analysis of the density", "program": "our DFT code", "known_error": "In our tests on over 100 crystals, our DFT code's and VASP's mean charges of an element differed by 0.01 e in the median, and by about 0.3 e at most, in perchlorates, where our DFT code's match a calculation with all the electrons."}, "notes": ["Sites are numbered by element in the order of the structure's list, and are given only where an element's atoms differ by 0.05 e or more.", "A Bader charge is not an oxidation state: in a salt it's usually smaller, and in an alloy it also counts how the atoms share the space.", "Our own script averages the atoms' charges, and gives any maximum of the density on a bond between two like atoms of a non-metal or metalloid to those atoms.", "Electrons between the atoms, as in an electride, count as an atom's unless the density has a maximum there.", "The values leave out spin–orbit coupling.", "The remaining notes are on the crystal's structure and ground state.", "A partly filled 5f shell has several states in r²SCAN, and a calculation can end in one that is up to 0.1 eV per atom above the lowest, with another gap and another ranking of the magnetic orders. In our tests, r²SCAN's volumes for metals with moments on plutonium ran from 6% too small to 10% too large.", "The ground state's moments on plutonium are the spins alone, without the orbital moments that spin–orbit coupling brings. The real moments on plutonium, and their order, may be quite different, and in many such metals they vanish.", "DFT can miss strong correlation in the 5f bands of plutonium, so the real states at the Fermi level may be quite different.", "r²SCAN can give a metal moments that are too large, or that the real one lacks, and can choose the wrong order."], "caution": "The crystal's structure or ground state is in some doubt; see the notes after the results.", "structure": {"cell": {"a": 3.726, "b": 16.196, "c": 11.588}, "sites": [["Ni", "4a", 0, 0.0638, 0], ["Pu", "4a", 0, 0.3789, 0.2782], ["Pu", "4a", 0, 0.394, 0.9263], ["Hf", "4a", 0, 0.3235, 0.5993], ["S", "4a", 0, 0.0003, 0.8328], ["S", "4a", 0, 0.1612, 0.5992], ["S", "4a", 0, 0.1943, 0.2551], ["S", "4a", 0, 0.1949, 0.9464], ["S", "4a", 0, 0.4762, 0.5985]], "relaxed_in": "r²SCAN", "starting_structure": "a calculated one from the Alexandria database"}, "values": {"mean_charges_e": {"Ni": 0.23, "Pu": 1.73, "Hf": 2.1, "S": -1.16}, "charges_of_unlike_sites_e": {"S1": -1.1, "S2": -1.24, "S3": -1.24, "S4": -1.2, "S5": -1.02}, "mean_basin_volumes_Å3": {"Ni": 11.9, "Pu": 19.5, "Hf": 12.5, "S": 22.3}}, "ground_state": {"method": "r²SCAN", "program": "our DFT code", "energy_above_hull_meV_per_atom": 10, "magnetic_order": "ferrimagnetic", "kind_of_order_is_decided_in_this_method": false}, "notes_on_the_results": {"notes": ["The remaining notes are on the crystal's structure and ground state.", "The magnetic order is undecided, since the lowest states are too close to rank with confidence.", "The ground state's bands, in r²SCAN, touch or overlap only slightly, and that functional can close a real gap.", "Spin–orbit coupling takes the ground state's density of states at the Fermi level from 0.09 to 0.22 per eV per atom."]}, "run_times": {"this_property": ["Our DFT code, r²SCAN single point with Bader charges (18 atoms, 324 k-points, spin-polarised): 2.5 min on 16 vCPUs (AMD EPYC)."]}}